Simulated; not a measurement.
{"material": "Co(0001) on MoN-ended MoN(11−20) (δ-MoN structure)", "family": "metal films on ceramics with which they would react", "design": {"metal": "Co(0001)", "substrate": "MoN(11-20):MoN"}, "interface": "Co(0001) on MoN-ended MoN(11−20) (δ-MoN structure)", "metal_structure": "hcp", "model": "A clean film on a clean face, at 0 K. It is strained to a common cell with at least six of its atoms to a layer, and never to a smaller one or a multiple of that, even where the two lattices match, so it usually meets the face at many different sites. The work of adhesion is the work to part them, or twice the metal's surface energy if that is less. The contact angle follows from it by the Young–Dupré equation.", "method": "r²SCAN+rVV10 with PAW at 450 eV, in the DFT code. The learned potential PET-MAD searched for the face's reconstruction and the film's placing, and DFT relaxed the lowest that it found, with the ceramic's lower half held and the film's outer layers rigid. There is no dipole correction. Each material's crystal and surface energy, and an insulator's band edges, were calculated once beforehand, and aren't among this design's timed runs.", "check_against_measurements": {"summary": "This method failed its check. On 45 pairs that would react, changes in the work of adhesion were 1.3 J/m² from those of liquid drops, mostly read at second hand, where 0.45 was allowed and predicting none gives 0.94. Under half of the large changes had the right sign. The drops' works were divided by 0.78, for temperature. A real drop lies on the products of its reaction, while this film lies on the unreacted crystal. The angle was not scored, and the height and any barrier are unchecked.", "properties": {}}, "warnings": ["This face's ending names its highest atoms, or an ionic crystal's highest cation, which needn't make up its whole outer plane.", "The pair was screened for reactions by a potential with no spin, which can miss this metal's."], "work_of_adhesion_J_per_m2": 3.46, "work_to_part_J_per_m2": 3.46, "work_to_part_before_sides_relax_J_per_m2": 4.25, "work_to_part_by_PET_MAD_J_per_m2": 3.79, "given_back_as_sides_relax_J_per_m2": {"film": 0.43, "ceramic": 0.36}, "contact_angle_degrees": 69, "metal_surface_energy_J_per_m2": 2.55, "ceramic_surface_energy_mean_of_both_faces_J_per_m2": 2.89, "first_layer_above_highest_ceramic_atom_angstrom": 1.92, "first_layer_to_nearest_ceramic_atom": {"Co–Mo": {"least_angstrom": 2.38, "mean_angstrom": 2.62, "film_atoms": 21, "film_atoms_near_the_least": 15, "near_means_within_angstrom": 0.35}, "Co–N": {"least_angstrom": 1.94, "mean_angstrom": 2.49, "film_atoms": 21, "film_atoms_near_the_least": 9, "near_means_within_angstrom": 0.35}}, "in_the_top_angstrom_of_a_cell_of_the_bare_face": "4 N and 4 Mo", "area_angstrom2": 111.6, "film_principal_strains": [0.0135, -0.003], "angle_as_laid_between_film_shortest_in_plane_bond_and_face_shortest_repeat_degrees": 11.1, "k_mesh": [3, 3, 1], "crystals": ["MoN is indexed in P63mc, with a = 5.723 Å, c = 5.630 Å, as DFT relaxed it. It started from the Crystallography Open Database's entry 1532798, which PET-MAD relaxed first."], "structure_relaxed_by_PET_MAD": {"cell_angstrom": [[0.0, -11.26, 0.0], [9.913, -5.63, 0.0], [0.0, 0.0, 27.09]], "elements": ["Mo", "Mo", "Mo", "Mo", "N", "N", "N", "N", "N", "N", "N", "N", "Mo", "Mo", "Mo", "Mo", "Mo", "Mo", "N", "N", "N", "N", "N", "N", "Mo", "Mo", "Mo", "Mo", "N", "N", "Mo", "Mo", "Mo", "Mo", "Mo", "Mo", "N", "N", "N", "N", "N", "N", "N", "N", "Mo", "Mo", "Mo", "Mo", "N", "N", "N", "N", "N", "N", "Mo", "Mo", "Mo", "Mo", "Mo", "Mo", "Mo", "Mo", "N", "N", "Mo", "Mo", "Mo", "Mo", "N", "N", "N", "N", "N", "N", "N", "N", "Mo", "Mo", "Mo", "Mo", "N", "N", "N", "N", "Mo", "Mo", "N", "N", "Mo", "Mo", "Mo", "Mo", "Mo", "Mo", "N", "N", "Co", "Co", "Co", "Co", "Co", "Co", "Co", "Co", "Co", "Co", "Co", "Co", "Co", "Co", "Co", "Co", "Co", "Co", "Co", "Co", "Co", "Co", "Co", "Co", "Co", "Co", "Co", "Co", "Co", "Co", "Co", "Co", "Co", "Co", "Co", "Co", "Co", "Co", "Co", "Co", "Co", "Co", "Co", "Co", "Co", "Co", "Co", "Co", "Co", "Co", "Co", "Co", "Co", "Co", "Co", "Co", "Co", "Co", "Co", "Co", "Co", "Co", "Co", "Co", "Co", "Co", "Co", "Co", "Co", "Co", "Co", "Co", "Co", "Co", "Co", "Co", "Co", "Co", "Co", "Co", "Co", "Co", "Co", "Co"], "positions_angstrom": [[2.439, -8.408, 6.731], [2.439, -2.779, 6.731], [7.474, -5.592, 6.731], [7.474, -11.222, 6.731], [5.965, -9.908, 6.703], [5.965, -4.278, 6.703], [3.948, -7.094, 6.704], [3.948, -12.724, 6.704], [7.589, -6.967, 5.5], [7.589, -12.597, 5.5], [2.324, -9.783, 5.5], [2.324, -4.153, 5.5], [2.497, -5.601, 6.699], [2.497, -11.231, 6.699], [7.417, -8.415, 6.699], [7.417, -14.045, 6.699], [5.124, -8.526, 7.994], [5.124, -14.155, 7.994], [3.274, -9.75, 8.051], [3.274, -4.12, 8.051], [6.64, -6.935, 8.051], [6.64, -12.564, 8.051], [0.992, -7.015, 6.776], [0.992, -1.385, 6.776], [0.04, -5.629, 8.04], [0.04, -11.259, 8.04], [9.874, -8.443, 8.04], [9.874, -14.073, 8.04], [8.922, -9.83, 6.777], [8.922, -15.46, 6.777], [4.79, -5.71, 7.994], [4.79, -11.34, 7.994], [7.367, -8.454, 9.38], [7.367, -14.084, 9.38], [2.546, -5.639, 9.38], [2.546, -11.269, 9.38], [0.826, -9.899, 9.497], [0.826, -4.269, 9.497], [9.088, -7.084, 9.497], [9.088, -12.714, 9.497], [4.131, -7.084, 9.498], [4.131, -12.714, 9.498], [5.782, -9.899, 9.498], [5.782, -4.269, 9.498], [7.503, -5.639, 9.615], [7.503, -11.269, 9.615], [2.41, -8.454, 9.615], [2.41, -2.824, 9.615], [8.255, -9.732, 10.905], [8.255, -15.365, 10.911], [1.65, -6.925, 10.885], [1.666, -1.272, 10.899], [6.62, -7.12, 10.909], [6.624, -12.754, 10.914], [0.107, -8.434, 10.866], [0.117, -2.797, 10.871], [5.02, -11.29, 10.873], [4.989, -5.666, 10.859], [4.904, -8.479, 10.882], [4.92, -14.102, 10.878], [9.8, -5.619, 10.869], [9.805, -11.245, 10.87], [3.295, -9.959, 10.901], [3.302, -4.3, 10.886], [2.448, -8.454, 12.255], [2.446, -2.806, 12.256], [7.482, -5.628, 12.31], [7.463, -11.258, 12.299], [5.79, -9.867, 12.36], [5.814, -4.255, 12.322], [4.096, -7.059, 12.308], [4.132, -12.663, 12.358], [9.098, -7.076, 12.355], [9.08, -12.691, 12.338], [0.81, -9.895, 12.351], [0.843, -4.243, 12.313], [2.499, -5.629, 12.478], [2.501, -11.262, 12.62], [7.413, -8.448, 12.537], [7.409, -14.077, 12.503], [3.324, -9.737, 13.699], [3.338, -4.073, 13.67], [1.632, -7.151, 13.684], [1.627, -1.492, 13.703], [5.021, -8.413, 13.706], [5.033, -14.086, 13.708], [6.51, -6.917, 13.676], [6.649, -12.555, 13.827], [9.991, -11.304, 13.741], [9.891, -16.9, 13.764], [-0.029, -2.863, 13.745], [0.001, -8.443, 13.751], [4.851, -5.587, 13.691], [4.931, -11.261, 13.766], [8.364, -9.946, 13.691], [8.22, -15.557, 13.833], [9.844, -14.907, 15.904], [10.316, -17.284, 15.963], [12.517, -18.116, 15.289], [14.906, -18.84, 15.871], [17.33, -19.69, 15.01], [10.779, -19.689, 15.885], [13.086, -20.565, 15.527], [15.457, -21.285, 15.77], [17.876, -22.009, 15.59], [11.21, -22.066, 15.773], [13.574, -22.927, 15.779], [16.006, -23.726, 15.522], [18.343, -24.443, 15.7], [11.651, -24.429, 15.538], [14.024, -25.293, 15.872], [16.31, -26.171, 15.721], [8.756, -21.284, 15.545], [12.241, -15.598, 15.277], [14.443, -27.709, 15.961], [16.793, -28.624, 15.606], [9.254, -23.765, 15.782], [18.22, -20.746, 17.638], [8.785, -17.535, 17.672], [11.244, -18.37, 17.728], [13.505, -19.149, 17.629], [15.944, -19.932, 17.669], [9.27, -19.964, 17.653], [11.725, -20.775, 17.687], [14.035, -21.544, 17.647], [16.418, -22.37, 17.616], [9.767, -22.339, 17.652], [12.119, -23.198, 17.664], [14.527, -23.945, 17.668], [16.866, -24.781, 17.62], [10.253, -24.751, 17.685], [12.523, -25.605, 17.607], [15.003, -26.344, 17.718], [17.358, -27.223, 17.609], [10.759, -15.937, 17.732], [12.993, -16.756, 17.646], [15.48, -17.515, 17.72], [17.771, -29.621, 17.637], [9.775, -14.86, 19.587], [10.247, -17.273, 19.587], [12.607, -18.077, 19.587], [14.967, -18.881, 19.587], [17.328, -19.686, 19.587], [10.719, -19.686, 19.587], [13.079, -20.49, 19.587], [15.44, -21.294, 19.587], [17.8, -22.098, 19.587], [11.191, -22.098, 19.587], [13.551, -22.903, 19.587], [15.912, -23.707, 19.587], [18.272, -24.511, 19.587], [11.663, -24.511, 19.587], [14.023, -25.316, 19.587], [16.384, -26.12, 19.587], [8.831, -21.294, 19.587], [12.135, -15.664, 19.587], [14.495, -27.728, 19.587], [16.856, -28.533, 19.587], [9.303, -23.707, 19.587], [18.272, -20.758, 21.59], [8.831, -17.541, 21.59], [11.191, -18.345, 21.59], [13.551, -19.15, 21.59], [15.912, -19.954, 21.59], [9.303, -19.954, 21.59], [11.663, -20.758, 21.59], [14.023, -21.562, 21.59], [16.384, -22.366, 21.59], [9.775, -22.366, 21.59], [12.135, -23.171, 21.59], [14.495, -23.975, 21.59], [16.856, -24.779, 21.59], [10.247, -24.779, 21.59], [12.607, -25.584, 21.59], [14.967, -26.388, 21.59], [17.328, -27.192, 21.59], [10.719, -15.932, 21.59], [13.079, -16.737, 21.59], [15.439, -17.541, 21.59], [17.8, -29.605, 21.59]]}, "structure_relaxed_by_DFT": {"cell_angstrom": [[0.0, -11.26, 0.0], [9.913, -5.63, 0.0], [0.0, 0.0, 27.09]], "elements": ["Mo", "Mo", "Mo", "Mo", "N", "N", "N", "N", "N", "N", "N", "N", "Mo", "Mo", "Mo", "Mo", "Mo", "Mo", "N", "N", "N", "N", "N", "N", "Mo", "Mo", "Mo", "Mo", "N", "N", "Mo", "Mo", "Mo", "Mo", "Mo", "Mo", "N", "N", "N", "N", "N", "N", "N", "N", "Mo", "Mo", "Mo", "Mo", "N", "N", "N", "N", "N", "N", "Mo", "Mo", "Mo", "Mo", "Mo", "Mo", "Mo", "Mo", "N", "N", "Mo", "Mo", "Mo", "Mo", "N", "N", "N", "N", "N", "N", "N", "N", "Mo", "Mo", "Mo", "Mo", "N", "N", "N", "N", "Mo", "Mo", "N", "N", "Mo", "Mo", "Mo", "Mo", "Mo", "Mo", "N", "N", "Co", "Co", "Co", "Co", "Co", "Co", "Co", "Co", "Co", "Co", "Co", "Co", "Co", "Co", "Co", "Co", "Co", "Co", "Co", "Co", "Co", "Co", "Co", "Co", "Co", "Co", "Co", "Co", "Co", "Co", "Co", "Co", "Co", "Co", "Co", "Co", "Co", "Co", "Co", "Co", "Co", "Co", "Co", "Co", "Co", "Co", "Co", "Co", "Co", "Co", "Co", "Co", "Co", "Co", "Co", "Co", "Co", "Co", "Co", "Co", "Co", "Co", "Co", "Co", "Co", "Co", "Co", "Co", "Co", "Co", "Co", "Co", "Co", "Co", "Co", "Co", "Co", "Co", "Co", "Co", "Co", "Co", "Co", "Co"], "positions_angstrom": [[2.439, -8.408, 6.731], [2.439, -2.779, 6.731], [7.474, -5.592, 6.731], [7.474, -11.222, 6.731], [5.965, -9.908, 6.703], [5.965, -4.278, 6.703], [3.948, -7.094, 6.704], [3.948, -12.724, 6.704], [7.589, -6.967, 5.5], [7.589, -12.597, 5.5], [2.324, -9.783, 5.5], [2.324, -4.153, 5.5], [2.497, -5.601, 6.699], [2.497, -11.231, 6.699], [7.417, -8.415, 6.699], [7.417, -14.045, 6.699], [5.124, -8.526, 7.994], [5.124, -14.155, 7.994], [3.274, -9.75, 8.051], [3.274, -4.12, 8.051], [6.64, -6.935, 8.051], [6.64, -12.564, 8.051], [0.992, -7.015, 6.776], [0.992, -1.385, 6.776], [0.04, -5.629, 8.04], [0.04, -11.259, 8.04], [9.874, -8.443, 8.04], [9.874, -14.073, 8.04], [8.922, -9.83, 6.777], [8.922, -15.46, 6.777], [4.79, -5.71, 7.994], [4.79, -11.34, 7.994], [7.367, -8.454, 9.38], [7.367, -14.084, 9.38], [2.546, -5.639, 9.38], [2.546, -11.269, 9.38], [0.826, -9.899, 9.497], [0.826, -4.269, 9.497], [9.088, -7.084, 9.497], [9.088, -12.714, 9.497], [4.131, -7.084, 9.498], [4.131, -12.714, 9.498], [5.782, -9.899, 9.498], [5.782, -4.269, 9.498], [7.503, -5.639, 9.615], [7.503, -11.269, 9.615], [2.41, -8.454, 9.615], [2.41, -2.824, 9.615], [8.257, -9.734, 10.912], [8.256, -15.375, 10.911], [1.641, -6.926, 10.883], [1.656, -1.281, 10.9], [6.612, -7.128, 10.938], [6.616, -12.747, 10.932], [0.084, -8.442, 10.862], [0.092, -2.804, 10.861], [5.014, -11.268, 10.891], [5.0, -5.638, 10.884], [4.906, -8.455, 10.895], [4.916, -14.078, 10.9], [9.823, -5.625, 10.867], [9.82, -11.253, 10.861], [3.302, -9.952, 10.922], [3.312, -4.302, 10.908], [2.441, -8.454, 12.23], [2.458, -2.813, 12.232], [7.466, -5.635, 12.268], [7.467, -11.268, 12.262], [5.798, -9.867, 12.35], [5.822, -4.259, 12.319], [4.102, -7.059, 12.315], [4.108, -12.668, 12.341], [9.103, -7.068, 12.344], [9.067, -12.681, 12.323], [0.818, -9.881, 12.329], [0.83, -4.232, 12.311], [2.487, -5.641, 12.472], [2.481, -11.271, 12.604], [7.424, -8.458, 12.57], [7.416, -14.091, 12.513], [3.325, -9.724, 13.698], [3.33, -4.103, 13.658], [1.627, -7.135, 13.671], [1.624, -1.515, 13.731], [5.031, -8.425, 13.638], [5.02, -14.098, 13.642], [6.513, -6.92, 13.697], [6.612, -12.576, 13.775], [9.989, -11.306, 13.663], [9.898, -16.876, 13.684], [-0.03, -2.844, 13.672], [-0.002, -8.426, 13.668], [4.819, -5.582, 13.656], [4.919, -11.282, 13.678], [8.352, -9.944, 13.714], [8.262, -15.551, 13.786], [9.868, -14.913, 15.928], [10.367, -17.29, 15.997], [12.637, -18.063, 15.314], [14.891, -18.78, 15.903], [17.354, -19.693, 15.181], [10.87, -19.664, 15.91], [13.138, -20.57, 15.558], [15.545, -21.24, 15.827], [17.879, -22.038, 15.631], [11.21, -22.037, 15.828], [13.572, -22.956, 15.848], [15.985, -23.703, 15.582], [18.346, -24.428, 15.726], [11.654, -24.41, 15.583], [13.981, -25.288, 15.894], [16.394, -26.162, 15.726], [8.792, -21.272, 15.61], [12.156, -15.638, 15.299], [14.464, -27.629, 15.964], [16.821, -28.604, 15.621], [9.259, -23.753, 15.834], [18.231, -20.71, 17.67], [8.825, -17.498, 17.74], [11.236, -18.356, 17.826], [13.499, -19.145, 17.68], [15.934, -19.915, 17.727], [9.31, -19.937, 17.691], [11.722, -20.794, 17.775], [14.041, -21.524, 17.708], [16.421, -22.385, 17.67], [9.768, -22.331, 17.698], [12.142, -23.201, 17.737], [14.564, -23.935, 17.734], [16.878, -24.769, 17.658], [10.263, -24.728, 17.75], [12.563, -25.59, 17.697], [15.016, -26.328, 17.802], [17.361, -27.192, 17.666], [10.759, -15.899, 17.804], [13.015, -16.748, 17.685], [15.468, -17.486, 17.782], [17.754, -29.601, 17.671], [9.778, -14.852, 19.764], [10.25, -17.264, 19.764], [12.61, -18.069, 19.764], [14.97, -18.873, 19.764], [17.331, -19.677, 19.764], [10.722, -19.677, 19.764], [13.082, -20.481, 19.764], [15.443, -21.286, 19.764], [17.803, -22.09, 19.764], [11.194, -22.09, 19.764], [13.554, -22.894, 19.764], [15.915, -23.698, 19.764], [18.275, -24.503, 19.764], [11.666, -24.503, 19.764], [14.026, -25.307, 19.764], [16.387, -26.111, 19.764], [8.834, -21.286, 19.764], [12.138, -15.656, 19.764], [14.498, -27.72, 19.764], [16.859, -28.524, 19.764], [9.306, -23.698, 19.764], [18.275, -20.75, 21.768], [8.834, -17.532, 21.768], [11.194, -18.337, 21.768], [13.554, -19.141, 21.768], [15.915, -19.945, 21.768], [9.306, -19.945, 21.768], [11.666, -20.75, 21.768], [14.026, -21.554, 21.768], [16.387, -22.358, 21.768], [9.778, -22.358, 21.768], [12.138, -23.162, 21.768], [14.498, -23.966, 21.768], [16.859, -24.771, 21.768], [10.25, -24.771, 21.768], [12.61, -25.575, 21.768], [14.97, -26.379, 21.768], [17.331, -27.184, 21.768], [10.722, -15.924, 21.768], [13.082, -16.728, 21.768], [15.442, -17.532, 21.768], [17.803, -29.596, 21.768]]}, "notes_on_the_results": {"warnings": ["By PET-MAD's energies of known phases, these two would react, by 0.05 eV an atom. This is their contact before any new phase has grown."]}, "run_times": ["search of a film's placings with PET-MAD (180 atoms): 205 s on 16 vCPUs (AMD EPYC).", "r²SCAN+rVV10 relaxation of a slab (180 atoms): 3,002 s on 60 vCPUs (Intel Xeon).", "r²SCAN+rVV10 relaxation of a slab, 5 runs (84 to 96 atoms): 218 to 4,887 s each on 16 vCPUs (Intel Xeon)."]}